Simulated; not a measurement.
{"formula": "Ba2NbWN5", "space_group": "Cmc2_1", "property": "surface energy and band edges", "of": {"face": "(0 1 0)", "termination": "half a plane of N, with N at 0.54 Å and W at 0.87 Å beneath it as cut"}, "method": {"name": "r²SCAN on a slab, with HSE06 for the band edges that are marked so", "program": "dft", "known_error": "In our tests on ten faces, ionisation energies were on average 0.4 eV off in HSE06 and 0.8 in r²SCAN, and up to 1.1 and 1.7 too low (MgO), and seven faces' affinities 0.3 and 0.4 eV off on average, and up to 0.9 and 1.2; the surface energy is untested."}, "notes": ["The band edges are the crystal's own, and leave out the face's states in the gap.", "The cut leaves half of one plane on each side, and a face that ends in a whole plane can have very different values.", "The cut breaks 15.5 Ba–N (2.75 to 2.97 Å) bonds per nm², for the two new faces together.", "The slab is bare and stoichiometric. A learned potential (PET-OMat) chose its cut and starting positions, from which r²SCAN relaxed it, with its middle held. A reconstruction may have been missed.", "The values leave out spin–orbit coupling.", "The remaining notes are on the crystal's structure and ground state.", "The gap in r²SCAN is typically 20 to 30% too narrow, by our tests."], "structure": {"cell": {"a": 3.374, "b": 15.657, "c": 11.48}, "sites": [["Ba", "4a", 0, 0.1148, 0], ["Ba", "4a", 0, 0.1362, 0.3577], ["Nb", "4a", 0, 0.2155, 0.6429], ["W", "4a", 0, 0.4423, 0.2332], ["N", "4a", 0, 0.0366, 0.6557], ["N", "4a", 0, 0.2919, 0.0411], ["N", "4a", 0, 0.328, 0.2787], ["N", "4a", 0, 0.329, 0.6733], ["N", "4a", 0, 0.498, 0.3684]], "relaxed_in": "r²SCAN", "starting_structure": "a calculated one from the Alexandria database", "slab": {"atoms": 54, "thickness_A": 23.5, "surface_cell": {"a": 3.37, "b": 11.48, "gamma": 90.0}}}, "values": {"surface_energy_J_per_m2": 0.83, "ionisation_energy_eV": 5.42, "electron_affinity_eV": 3.25, "ionisation_energy_hse06_eV": 5.86, "electron_affinity_hse06_eV": 3.05, "gap_at_face_eV": 1.83, "filled_surface_states_above_valence_top_eV": 0.17, "empty_surface_states_below_conduction_bottom_eV": 0.16, "tensile_surface_stress_averaged_over_directions_N_per_m": 0.4, "outer_atoms_move_out_from_slab_middle_A": {"N": -0.23}}, "ground_state": {"method": "r²SCAN", "program": "dft", "energy_above_hull_meV_per_atom": 32, "magnetic_order": "none"}, "run_times": {"this_property": ["The learned potential PET-OMat, first guess at the structure, which DFT may not use (18 atoms): 14 s on 4 vCPUs (AMD EPYC).", "The learned potential PET-OMat, screening and relaxations of candidate slabs, 5 runs (at most 128 atoms): from 71 s (1 face) to 9.9 min (13 faces) on 16 vCPUs, summing to 19 min.", "r²SCAN relaxation in a fixed cell, 4 runs (cell with vacuum): from 20 s (36 atoms, 10 k-points, 7 steps) to 5.9 min (180 atoms, 4 k-points, 10 steps) on 16 vCPUs, summing to 11 min.", "r²SCAN single point, 6 runs: from 26 s (18 atoms, 48 k-points) to 73 s (36 atoms, 12 k-points, cell with vacuum) on 4 vCPUs (Intel Xeon), summing to 4.1 min.", "r²SCAN single point, 14 runs: from 19 s (36 atoms, 3×3×3 k-mesh) to 12 min (72 atoms, 63 k-points, cell with vacuum) on 16 vCPUs (Intel Xeon), summing to 34 min.", "r²SCAN single point with band energies, 2 runs (cell with vacuum): 1.7 min (54 atoms, 12 k-points, bands at 23 k-points) and 8.2 min (180 atoms, 4 k-points, bands at 12 k-points) on 16 vCPUs (Intel Xeon).", "r²SCAN single point with band energies, 2 runs (18 atoms, bands at 1 k-point): 22 s (24 k-points) and 29 s (40 k-points) on 4 vCPUs (Intel Xeon).", "HSE06 single point with band energies (18 atoms, 40 k-points, bands at 5 k-points): 51 s on 16 vCPUs (Intel Xeon).", "HSE06 single point, 2 runs (cell with vacuum): 1.7 min (36 atoms, 8 k-points) and 8.2 min (126 atoms, 2 k-points) on 16 vCPUs (Intel Xeon).", "Together these used 23 vCPU-hours.", "These runs were for 5 cuts of its faces together."]}}